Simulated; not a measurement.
{"formula": "Tb2Ti2O5S2", "space_group": "I4/mmm", "property": "self-trapping of a carrier as a small polaron", "of": {"carrier": "hole"}, "method": {"name": "r²SCAN supercell at one k-point, searched from several distortions in PBEsol, with the carrier's self-interaction avoided by taking its energy from an orbital of the distorted, neutral cell and its forces from a run with a twentieth of it, and corrected for the cell's size", "program": "VASP 6.6.1, with our DFT code for the permittivities, and pydefect 0.10.1 for the correction", "known_error": "In 34 cases in oxides and halides, of which only three were free holes, it agreed with measurement on whether a carrier traps itself."}, "notes": ["Only a few of the crystal's bonds and sites were distorted, so a trap elsewhere isn't ruled out.", "The remaining notes are on the crystal's structure and ground state.", "Tb is calculated as trivalent, with its 4f electrons held in the core, so their moment and levels are left out. Its PAW file is pslibrary's, regenerated with an added f projector that was set by agreement with VASP.", "Tb's filled 4f level can really lie above the anions' bands, and narrow the gap greatly."], "caution": "Some of these results are doubtful; see the notes after them.", "values": {"trapping_energy_eV": 0.0}, "structure": {"cell": {"a": 3.778, "c": 22.951}, "sites": [["Tb", "4e", 0, 0, 0.3339], ["Ti", "4e", 0, 0, 0.0783], ["O", "2a", 0, 0, 0], ["O", "8g", 0, 0.5, 0.099], ["S", "4e", 0, 0, 0.2046]], "relaxed_in": "r²SCAN", "starting_structure": "a measured one from the Crystallography Open Database"}, "ground_state": {"method": "r²SCAN", "program": "our DFT code", "energy_above_hull_meV_per_atom": 0, "magnetic_order_without_4f_moments": "none"}, "notes_on_the_results": {"notes": ["The supercell has 99 atoms, and its images lie 11.3 Å apart. In that cell, at one mean-value k-point, away from Γ, VASP relaxed five starting distortions with PBEsol, and then with r²SCAN the two lowest that stayed localised and the likeliest that didn't. In r²SCAN, at that k-point, the undistorted cell's highest filled orbital is 74% on S, 19% on Tb and 7% on O, counting only what lies within spheres about the atoms.", "No self-trapped hole was found. Held on a pair of S that were 3.39 Å apart, it costs 0.07 eV more than a free hole at the valence-band top, and is on the verge of spreading out. So the trapping energy is given as 0, though that cost is within this method's error. A large polaron, wider than the cell, isn't ruled out.", "A starting distortion around a single atom was calculated for S and O, and for no other element. The 4f shell of Tb is frozen, so the hole can't go into it here. If it does in the real crystal, it is trapped more deeply.", "The remaining notes are on the crystal's structure and ground state.", "At its size, the gap in r²SCAN is typically 20 to 40% too narrow, by our tests, and can be under half the real one."]}, "run_times": {"this_property": ["Our DFT code, r²SCAN single point (11 atoms, 72 k-points): 11 s on 4 vCPUs (AMD EPYC).", "Our DFT code, r²SCAN DFPT Γ-point phonons, permittivity and Born charges with their ground state (11 atoms, 128 k-points, 512-point k-mesh for the field's response in a reduced basis, 1,536-point k-mesh for the sum of the electric susceptibility): 8.1 min on 16 vCPUs (AMD EPYC).", "pydefect, finite-size charge corrections, 5 runs: 2 to 4 s each on 4 vCPUs (AMD EPYC), summing to 17 s."]}}